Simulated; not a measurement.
{"formula": "CaNi(AsO4)(OH)", "space_group": "P2_12_12_1", "property": "orbital make-up of the electronic states", "method": {"name": "r²SCAN+U (U = 2.4 eV on Ni), with Löwdin's projections of the states", "program": "our DFT code", "known_error": "In our tests on eleven compounds of Cr to Ni, VASP's U, which acts on other orbitals than our DFT code's, gave the d states 1 to 9 points more of the valence edge, in one made the lowest empty state another band's, and moved the d states' centre up by up to 0.4 eV and the anion's p down by up to 0.6 in the five where those were compared, while another choice of orbitals often changes a share by 10 to 60% of itself."}, "notes": ["Our DFT code projects the states on free atoms' orbitals, made orthogonal by Löwdin's method, and our own script averages over energy, so counts and shares are approximate.", "A shell's centre is the mean energy of the middle 80% of its filled states, over all its element's atoms, and its marks are the means around their 10% and 90% points. Its count includes its share of the bonds, so a formally empty shell has one too.", "What a shell has below the lowest energy that is counted, as in the 2s bands of N, O and F, is left out, so its count can be short.", "Energies are from the valence-band top, and states are counted down to −12 eV, or −17 for As 4s. A shell may have gaps between its marks, so its centre is a mean and needn't be a level. Weight in a distant band can pull a mark far out, and the centre too.", "The U lowers the filled states of the shell that it acts on and raises the empty ones, so these figures depend on its size.", "The shares of the highest filled and the lowest empty state are means over any states that are degenerate with them. Those within 0.3 eV can differ, since a flatter band nearby can outweigh that state.", "The empty d shell of Ca is projected on for the shares, and not for the counts.", "The d shell of Ca is wide enough to take in part of the neighbours' states, so its weight in the filled states can be too high.", "The remaining notes are on the crystal's structure and ground state.", "In our tests on oxides of divalent Mn or Ni, the gap in r²SCAN with a U was mostly too narrow, by up to 1.8 eV.", "r²SCAN+U can choose the wrong magnetic order, or give one to a crystal that really has none."], "caution": "Some of these results are doubtful; see the notes after them.", "values": {"filled_shells": {"Ni 3d": {"electrons_per_atom": 8.2, "centre_eV": -2.67, "lower_mark_eV": -5.4, "upper_mark_eV": -1.0}, "H 1s": {"electrons_per_atom": 0.3, "centre_eV": -6.66, "lower_mark_eV": -7.8, "upper_mark_eV": -4.0}, "As 4s": {"electrons_per_atom": 0.5, "centre_eV": -9.42, "lower_mark_eV": -9.7, "upper_mark_eV": -7.9}, "As 4p": {"electrons_per_atom": 1.2, "centre_eV": -5.67, "lower_mark_eV": -6.7, "upper_mark_eV": -3.7}, "O 2p": {"electrons_per_atom": 5.1, "centre_eV": -3.48, "lower_mark_eV": -6.7, "upper_mark_eV": -1.5}}, "shares_within_0.3_eV_of_the_valence_band_top_percent": {"O 2p": 66, "Ni 3d": 30, "Ca 3d": 1, "As 4p": 1, "the rest": 3}, "shares_within_0.3_eV_of_the_conduction_band_bottom_percent": {"As 4s": 18, "O 2p": 17, "Ni 3d": 11, "Ca 3d": 1, "H 1s": 1, "As 4p": 1, "the rest": 50}, "shares_of_the_highest_filled_state_percent": {"O 2p": 68, "Ni 3d": 29, "Ca 3d": 1, "the rest": 2}, "shares_of_the_lowest_empty_state_percent": {"As 4s": 18, "O 2p": 15, "Ni 3d": 8, "H 1s": 2, "Ca 3d": 1, "As 4p": 1, "the rest": 57}}, "structure": {"cell": {"a": 5.914, "b": 7.431, "c": 8.917}, "sites": [["Ca", "4a", 0.0252, 0.1307, 0.1705], ["Ni", "4a", 0.2444, 0.2576, 0.504], ["H", "4a", 0.0134, 0.9894, 0.4794], ["As", "4a", 0.0168, 0.6174, 0.6823], ["O", "4a", 0.0029, 0.1025, 0.4246], ["O", "4a", 0.0102, 0.938, 0.937], ["O", "4a", 0.0891, 0.7861, 0.5645], ["O", "4a", 0.2322, 0.1461, 0.726], ["O", "4a", 0.2435, 0.6022, 0.7984]], "relaxed_in": "r²SCAN+U (U = 2.4 eV on Ni)", "starting_structure": "a calculated one from the Materials Project"}, "ground_state": {"method": "r²SCAN+U", "program": "our DFT code", "energy_above_hull_meV_per_atom": 0, "magnetic_order": "antiferromagnetic"}, "notes_on_the_results": {"notes": ["The rest of the states lies in shells that aren't named, such as most elements' outer s, or in no orbital, as between the atoms. At the conduction-band bottom it is so large that the named shells are a poor description. Most metals' empty p shells aren't projected on, so their neighbours' counts and shares take in part of that weight."]}, "run_times": {"this_property": ["Our DFT code, r²SCAN+U single point with density of states, 2 runs (36 atoms, 60 k-points, 560-point k-mesh for the density of states, spin-polarised): 16 to 22 min each on 16 vCPUs.", "Of these, the runs added for the analysis of the shells (methods run: r²SCAN+U) used 5.9 vCPU-hours.", "Of these, the runs added for the analysis of the band edges (methods run: r²SCAN+U) used 4.2 vCPU-hours.", "A calculation may also rest on runs that weren't added for it."]}}